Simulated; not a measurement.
{"material": "TiAl₂ on AlGaN₂(0001)", "family": "contacts to nitride semiconductors", "design": {"semiconductor": "AlGaN2", "face": "(0001)", "contact": "TiAl2"}, "name": "TiAl₂ on AlGaN₂(0001)", "semiconductor": "AlGaN2", "semiconductor_face": "(0001)", "contact": "TiAl2", "contact_structure": "relaxed from COD 1528043", "contact_space_group": "Cmmm", "spin": "none, so any magnetic order is left out", "terminating_element": null, "segregated_element": null, "method": "Periodic cells of alternating semiconductor and contact, each with two interfaces and its own orientation of the contact, which takes the strain. The learned potential PET-MAD chose each cell's endings and arrangement. Our DFT code then relaxed all but the semiconductor's middle in r²SCAN (PAW, 480 eV). A barrier joins r²SCAN's Fermi level to the bulk's HSE06 band edges through the electrostatic potential in that middle, with spin–orbit coupling in the valence edge. It is the named face's, and the interface energy is the mean of that face's and the opposite one's. The interface energy is against the bulk semiconductor and the strained contact, whose strain energy is the learned potential's, at the chemical potentials given, which are in the middle of any range that is left free, and against the pure element for any added atoms. That with no reservoir has each cell at the potentials that favour it least, of those that the two crystals allow with the difference between the two mixed elements held as given. A relaxation has settled once its forces are under 0.12 eV/Å and the next step promises under 0.03 eV, or once they are under 0.35 eV/Å and two steps have gained under 0.03 eV.", "check_against_measurements": {"summary": "This method failed its comparison with measurements on such contacts. Against published electron barriers of 13 contacts on GaN and AlN, it was 1.16 eV off (root mean square), though studies of n-type and p-type layers differ by more than that among themselves. Within one study, the difference between two contacts was 1.00 eV off, which is worse than the 0.42 eV of predicting none. AlGaN₂, BN, most compounds and interface energies are unchecked. That comparison came before the search was made to favour stoichiometric faces, and a rerun of most of its cases was still worse than predicting none. The calculated gaps of GaN and AlN are 3.15 and 5.61 eV, against a measured 3.43 (Liu et al., MRS Proceedings) and 6.02 (Physical Review B 82, 075208, 2010). So these values are this method's, and aren't known to be a real contact's.", "properties": {}}, "notes": ["with one cell, the barrier is that of the arrangement found, and another search could give a different one", "across this face the ordered alloy is a stack of pure planes, and each face is tried with only three of its four endings, so which parent compound's layer the contact meets, and a surplus of up to a plane, needn't be a preference", "on this polar face the barrier is rough, as the potential's slope in the semiconductor's middle is followed in a straight line to the face", "every interface is clean and at 0 K; the search lets the outer 3 to 4 Å of each crystal mix, which for a reactive metal can take up most or all of the contact, as that may be only 11 Å thick", "the search is short and can miss the lowest arrangement, and the barriers have no image lowering or band bending", "the k-mesh is shifted to leave out the zone's centre, so states at a band's very edge aren't sampled; a negative barrier means that the Fermi level lies in the band, and its size is rough", "VASP supplied the band edges' small steps from the k-mesh to the true extrema, and the spin–orbit shift", "the two mixed elements' chemical potentials differ as the energies of formation of AlN and GaN do, or as nearly as the contact allows", "in choosing the cells, any more or less N than a stoichiometric face has was priced at whichever end of the semiconductor's range of chemical potentials favours it least", "AlGaN₂ is an ordered crystal, which stands for the alloy with equal parts", "the search could add or remove outer atoms, so the element that meets the contact needn't be the one that usually ends this face"], "electron_barrier_eV": 1.03, "hole_barrier_eV": 3.15, "hse06_band_gap_eV": 4.18, "interface_energy_J_per_m2": 0.46, "interface_energy_with_no_reservoir_J_per_m2": 0.46, "values_are": "means over the cells", "cells_without_a_result": 0, "barrier_standard_error_eV": 0.27, "barrier_standard_error_is": "from the 0.27 eV by which such a contact's cells usually scatter", "chemical_potentials_against_the_elements_eV": {"Al": -0.71, "Ga": 0.0, "N": -1.91, "Ti": 0.0}, "cells": [{"contact_face": "(001)", "contact_strains_percent": [0.5, -3.8], "area_angstrom2": 68.5, "formula": "Al69Ga32N74Ti24", "electron_barrier_eV": 1.03, "hole_barrier_eV": 3.15, "interface_energy_J_per_m2": 0.46, "rough_electron_barrier_at_the_opposite_face_eV": 1.01, "k_mesh": [4, 4, 1], "largest_force_eV_per_angstrom": 0.09, "relaxation_settled": true, "thickest_mixed_layer_angstrom": 0.6, "contact_atoms": 61, "contact_atoms_over_3.6_angstrom_from_the_semiconductors": 30, "structure_from_the_learned_potential": {"lattice_angstrom": [[-6.291, 0.0, 0.0], [3.145, -10.896, 0.0], [1.824, 4.63, 35.863]], "species": ["Al", "Al", "Al", "Al", "Al", "Al", "Al", "Al", "Al", "N", "N", "Ti", "Ti", "Ti", "Ti", "Ti", "Al", "Al", "Ti", "N", "N", "N", "N", "N", "N", "N", "N", "Ga", "Ga", "Ga", "Ga", "Ga", "Ga", "Ga", "Ga", "N", "N", "N", "N", "N", "N", "N", "N", "Al", "Al", "Al", "Al", "Al", "Al", "Al", "Al", "N", "N", "N", "N", "N", "N", "N", "N", "Ga", "Ga", "Ga", "Ga", "Ga", "Ga", "Ga", "Ga", "N", "N", "N", "N", "N", "N", "N", "N", "Al", "Al", "Al", "Al", "Al", "Al", "Al", "Al", "N", "N", "N", "N", "N", "N", "N", "N", "Ga", "Ga", "Ga", "Ga", "Ga", "Ga", "Ga", "Ga", "N", "N", "N", "N", "N", "N", "N", "N", "Al", "Al", "Al", "Al", "Al", "Al", "Al", "Al", "N", "N", "N", "N", "N", "N", "N", "N", "Ga", "Ga", "Ga", "Ga", "Ga", "Ga", "Ga", "Ga", "N", "N", "N", "N", "N", "N", "N", "N", "Al", "Al", "Al", "Al", "Al", "Al", "Al", "Al", "Al", "N", "N", "N", "N", "N", "N", "N", "N", "Ti", "Ti", "Al", "Ti", "Ti", "Ti", "Ti", "Al", "Al", "Al", "Al", "Al", "Al", "Al", "Al", "Al", "Ti", "Ti", "Ti", "Ti", "Ti", "Ti", "Al", "Al", "Al", "Al", "Al", "Al", "Al", "Al", "Al", "Al", "Al", "Al", "Ti", "Ti", "Ti", "Ti", "Ti", "Ti", "Al", "Al", "Al"], "cartesian_positions_angstrom": [[-3.414, -8.713, -14.811], [0.451, -7.418, -14.809], [-5.575, -1.473, -14.743], [-0.552, -3.826, -14.745], [-2.064, -6.243, -14.694], [-3.059, -2.636, -14.694], [-4.492, -4.995, -14.691], [-1.628, -0.275, -14.662], [-0.914, -9.898, -14.633], [-3.33, -8.891, -12.928], [0.294, -7.346, -12.914], [-0.142, -5.475, -12.562], [-2.865, -10.834, -12.547], [-4.734, -2.86, -12.538], [-1.446, -2.551, -12.511], [-1.625, -8.034, -12.474], [-3.298, -0.442, -12.429], [-2.904, -5.061, -12.414], [1.225, -8.815, -12.263], [-3.126, -10.883, -10.567], [-3.162, -5.463, -10.562], [-0.008, -5.448, -10.569], [-4.702, -2.73, -10.553], [0.031, -10.867, -10.539], [-1.558, -2.7, -10.542], [-1.586, -8.172, -10.492], [1.53, -8.231, -10.424], [1.565, -6.366, -9.888], [0.009, -3.636, -9.876], [-4.697, -0.912, -9.866], [-3.133, -3.639, -9.865], [-1.554, -0.882, -9.853], [-1.59, -6.336, -9.845], [-3.149, -9.088, -9.804], [-0.063, -9.103, -9.738], [1.571, -6.357, -7.933], [0.005, -3.633, -7.939], [-4.712, -0.909, -7.927], [-3.139, -3.631, -7.93], [-1.564, -0.904, -7.917], [-1.575, -6.354, -7.913], [-3.145, -9.084, -7.884], [-0.017, -9.086, -7.844], [-1.567, -2.725, -7.325], [0.004, -5.448, -7.322], [-4.715, -2.728, -7.326], [-3.152, -5.446, -7.319], [1.571, -8.163, -7.299], [-6.285, -0.006, -7.3], [-3.143, -0.015, -7.29], [-1.585, -8.162, -7.278], [-1.578, -8.166, -5.416], [-3.149, -5.445, -5.443], [-4.719, -2.725, -5.449], [1.571, -8.168, -5.429], [-0.001, -5.446, -5.445], [-1.572, -2.726, -5.448], [-3.145, -0.007, -5.424], [0.002, -0.003, -5.431], [-3.15, -9.08, -4.746], [1.571, -6.351, -4.75], [0.001, -3.632, -4.755], [-0.001, -9.08, -4.748], [-1.574, -6.347, -4.749], [-3.145, -3.63, -4.756], [-4.719, -0.913, -4.747], [-1.57, -0.913, -4.748], [-3.145, -9.08, -2.798], [1.573, -6.356, -2.798], [0.0, -3.632, -2.798], [0.0, -9.08, -2.798], [-1.573, -6.356, -2.798], [-3.145, -3.632, -2.798], [-4.718, -0.908, -2.798], [-1.573, -0.908, -2.798], [-1.573, -8.172, -2.226], [-3.145, -5.448, -2.226], [-4.718, -2.724, -2.226], [1.573, -8.172, -2.226], [0.0, -5.448, -2.226], [-1.573, -2.724, -2.226], [-3.145, 0.0, -2.226], [0.0, 0.0, -2.226], [-1.573, -8.172, -0.334], [-3.145, -5.448, -0.334], [-4.718, -2.724, -0.334], [1.573, -8.172, -0.334], [0.0, -5.448, -0.334], [-1.573, -2.724, -0.334], [-3.145, 0.0, -0.334], [0.0, 0.0, -0.334], [-3.145, -9.08, 0.334], [1.573, -6.356, 0.334], [0.0, -3.632, 0.334], [0.0, -9.08, 0.334], [-1.573, -6.356, 0.334], [-3.145, -3.632, 0.334], [-4.718, -0.908, 0.334], [-1.573, -0.908, 0.334], [-3.145, -9.08, 2.3], [1.573, -6.356, 2.3], [0.0, -3.632, 2.3], [0.0, -9.08, 2.3], [-1.573, -6.356, 2.3], [-3.145, -3.632, 2.3], [-4.718, -0.908, 2.3], [-1.573, -0.908, 2.3], [-1.573, -8.172, 2.872], [-3.145, -5.448, 2.872], [-4.718, -2.724, 2.872], [1.573, -8.172, 2.872], [0.0, -5.448, 2.872], [-1.573, -2.724, 2.872], [-3.145, 0.0, 2.872], [0.0, 0.0, 2.872], [-1.573, -8.172, 4.778], [-3.146, -5.448, 4.779], [-4.72, -2.723, 4.777], [1.571, -8.173, 4.776], [-0.002, -5.449, 4.777], [-1.574, -2.722, 4.782], [-3.146, 0.003, 4.778], [-0.001, 0.004, 4.779], [-3.147, -9.075, 5.42], [1.571, -6.359, 5.413], [0.001, -3.633, 5.41], [-0.0, -9.078, 5.422], [-1.572, -6.357, 5.415], [-3.148, -3.632, 5.409], [-4.718, -0.905, 5.412], [-1.574, -0.902, 5.415], [-4.717, -0.906, 7.395], [-0.002, -9.079, 7.413], [1.57, -6.361, 7.393], [-1.57, -6.36, 7.41], [0.003, -3.634, 7.403], [-1.575, -0.903, 7.415], [-3.15, -3.634, 7.407], [-3.146, -9.077, 7.405], [-1.574, -8.178, 7.955], [0.011, 0.005, 7.946], [-1.571, -2.726, 7.918], [1.571, -8.171, 7.964], [-4.722, -2.713, 7.938], [-3.151, -5.459, 7.928], [-0.012, -10.891, 7.952], [0.006, -5.451, 7.943], [-3.152, -9.095, 10.548], [-3.167, -5.488, 9.838], [-1.58, -2.73, 9.833], [-6.275, 0.029, 9.848], [-4.719, -2.708, 9.853], [-0.027, -10.881, 9.87], [-1.594, -8.186, 9.881], [0.026, -5.473, 9.859], [1.589, -8.155, 9.879], [-3.146, -3.656, 10.556], [-1.544, -0.895, 10.552], [1.586, -6.375, 10.571], [-1.559, -6.358, 10.603], [0.022, -3.629, 10.674], [0.019, -9.087, 10.707], [-4.727, -0.917, 10.806], [-0.233, -1.684, 12.952], [-1.626, -4.149, 13.011], [0.913, -5.18, 13.007], [1.873, -8.945, 13.03], [-3.977, -2.814, 13.09], [-2.684, -0.45, 13.087], [-1.889, -10.024, 13.043], [-0.569, -7.593, 13.076], [-3.006, -6.502, 13.092], [-0.97, -5.835, 15.149], [0.069, -9.442, 15.122], [-2.009, -2.227, 15.155], [-3.582, -4.688, 15.151], [-2.575, -8.338, 15.133], [-4.647, -1.059, 15.105], [1.382, -7.059, 15.045], [2.419, -10.731, 15.04], [0.342, -3.448, 15.055], [-2.94, -6.462, 17.143], [-1.89, -10.095, 17.116], [-3.981, -2.822, 17.146], [-1.63, -4.081, 17.16], [-0.593, -7.7, 17.13], [-2.683, -0.434, 17.12], [0.866, -5.257, 17.139], [1.9, -8.896, 17.104], [-0.185, -1.645, 17.127], [-0.963, -5.872, 19.157], [0.095, -9.437, 19.112], [-2.023, -2.185, 19.148], [-3.59, -4.714, 19.173], [-2.574, -8.359, 19.109], [-4.651, -1.036, 19.136], [1.394, -7.079, 19.168], [2.42, -10.713, 19.148], [0.341, -3.451, 19.188]]}, "structure_relaxed_in_r2scan": {"lattice_angstrom": [[-6.291, 0.0, 0.0], [3.145, -10.896, 0.0], [1.816, 4.618, 35.833]], "species": ["Al", "Al", "Al", "Al", "Al", "Al", "Al", "Al", "Al", "N", "N", "Ti", "Ti", "Ti", "Ti", "Ti", "Al", "Al", "Ti", "N", "N", "N", "N", "N", "N", "N", "N", "Ga", "Ga", "Ga", "Ga", "Ga", "Ga", "Ga", "Ga", "N", "N", "N", "N", "N", "N", "N", "N", "Al", "Al", "Al", "Al", "Al", "Al", "Al", "Al", "N", "N", "N", "N", "N", "N", "N", "N", "Ga", "Ga", "Ga", "Ga", "Ga", "Ga", "Ga", "Ga", "N", "N", "N", "N", "N", "N", "N", "N", "Al", "Al", "Al", "Al", "Al", "Al", "Al", "Al", "N", "N", "N", "N", "N", "N", "N", "N", "Ga", "Ga", "Ga", "Ga", "Ga", "Ga", "Ga", "Ga", "N", "N", "N", "N", "N", "N", "N", "N", "Al", "Al", "Al", "Al", "Al", "Al", "Al", "Al", "N", "N", "N", "N", "N", "N", "N", "N", "Ga", "Ga", "Ga", "Ga", "Ga", "Ga", "Ga", "Ga", "N", "N", "N", "N", "N", "N", "N", "N", "Al", "Al", "Al", "Al", "Al", "Al", "Al", "Al", "Al", "N", "N", "N", "N", "N", "N", "N", "N", "Ti", "Ti", "Al", "Ti", "Ti", "Ti", "Ti", "Al", "Al", "Al", "Al", "Al", "Al", "Al", "Al", "Al", "Ti", "Ti", "Ti", "Ti", "Ti", "Ti", "Al", "Al", "Al", "Al", "Al", "Al", "Al", "Al", "Al", "Al", "Al", "Al", "Ti", "Ti", "Ti", "Ti", "Ti", "Ti", "Al", "Al", "Al"], "cartesian_positions_angstrom": [[-3.377, -8.68, -14.762], [0.406, -7.429, -14.751], [-5.563, -1.468, -14.73], [-0.586, -3.83, -14.758], [-2.071, -6.262, -14.674], [-3.067, -2.636, -14.68], [-4.498, -5.009, -14.682], [-1.642, -0.26, -14.641], [-0.902, -9.878, -14.588], [-3.32, -8.887, -12.876], [0.348, -7.276, -12.856], [-0.186, -5.435, -12.56], [-2.885, -10.837, -12.552], [-4.709, -2.851, -12.478], [-1.482, -2.616, -12.45], [-1.566, -8.049, -12.519], [-3.332, -0.448, -12.443], [-2.891, -5.031, -12.42], [1.207, -8.823, -12.287], [-3.12, -10.892, -10.543], [-3.171, -5.458, -10.534], [-0.006, -5.44, -10.546], [-4.711, -2.732, -10.502], [0.047, -10.861, -10.528], [-1.562, -2.7, -10.483], [-1.588, -8.174, -10.492], [1.528, -8.23, -10.412], [1.559, -6.375, -9.906], [0.003, -3.645, -9.866], [-4.691, -0.902, -9.885], [-3.137, -3.644, -9.86], [-1.547, -0.875, -9.853], [-1.589, -6.345, -9.875], [-3.146, -9.084, -9.834], [-0.063, -9.092, -9.759], [1.567, -6.359, -7.914], [0.004, -3.634, -7.904], [-4.708, -0.907, -7.908], [-3.142, -3.634, -7.901], [-1.563, -0.903, -7.89], [-1.576, -6.355, -7.903], [-3.145, -9.086, -7.875], [-0.017, -9.087, -7.836], [-1.568, -2.725, -7.325], [0.001, -5.452, -7.327], [-4.715, -2.724, -7.328], [-3.154, -5.452, -7.328], [1.571, -8.167, -7.316], [-6.28, -0.002, -7.309], [-3.142, -0.011, -7.298], [-1.586, -8.164, -7.295], [-1.577, -8.166, -5.41], [-3.148, -5.447, -5.431], [-4.718, -2.723, -5.433], [1.572, -8.17, -5.422], [-0.001, -5.448, -5.43], [-1.571, -2.725, -5.43], [-3.143, -0.005, -5.412], [0.005, -0.002, -5.419], [-3.148, -9.08, -4.756], [1.571, -6.354, -4.76], [0.001, -3.633, -4.763], [-0.001, -9.078, -4.758], [-1.575, -6.349, -4.758], [-3.145, -3.632, -4.763], [-4.717, -0.912, -4.754], [-1.568, -0.912, -4.756], [-3.145, -9.08, -2.798], [1.573, -6.356, -2.798], [0.0, -3.632, -2.798], [0.0, -9.08, -2.798], [-1.573, -6.356, -2.798], [-3.145, -3.632, -2.798], [-4.718, -0.908, -2.798], [-1.573, -0.908, -2.798], [-1.573, -8.172, -2.226], [-3.145, -5.448, -2.226], [-4.718, -2.724, -2.226], [1.573, -8.172, -2.226], [0.0, -5.448, -2.226], [-1.573, -2.724, -2.226], [-3.145, 0.0, -2.226], [0.0, 0.0, -2.226], [-1.573, -8.172, -0.334], [-3.145, -5.448, -0.334], [-4.718, -2.724, -0.334], [1.573, -8.172, -0.334], [0.0, -5.448, -0.334], [-1.573, -2.724, -0.334], [-3.145, 0.0, -0.334], [0.0, 0.0, -0.334], [-3.145, -9.08, 0.334], [1.573, -6.356, 0.334], [0.0, -3.632, 0.334], [0.0, -9.08, 0.334], [-1.573, -6.356, 0.334], [-3.145, -3.632, 0.334], [-4.718, -0.908, 0.334], [-1.573, -0.908, 0.334], [-3.145, -9.08, 2.3], [1.573, -6.356, 2.3], [0.0, -3.632, 2.3], [0.0, -9.08, 2.3], [-1.573, -6.356, 2.3], [-3.145, -3.632, 2.3], [-4.718, -0.908, 2.3], [-1.573, -0.908, 2.3], [-1.573, -8.172, 2.872], [-3.145, -5.448, 2.872], [-4.718, -2.724, 2.872], [1.573, -8.172, 2.872], [0.0, -5.448, 2.872], [-1.573, -2.724, 2.872], [-3.145, 0.0, 2.872], [0.0, 0.0, 2.872], [-1.572, -8.173, 4.767], [-3.143, -5.447, 4.766], [-4.714, -2.72, 4.766], [1.573, -8.173, 4.768], [0.002, -5.447, 4.764], [-1.571, -2.719, 4.771], [-3.143, 0.004, 4.77], [0.001, 0.005, 4.77], [-3.145, -9.075, 5.437], [1.574, -6.357, 5.424], [0.005, -3.632, 5.42], [-0.0, -9.076, 5.436], [-1.569, -6.357, 5.424], [-3.144, -3.632, 5.423], [-4.716, -0.903, 5.426], [-1.57, -0.9, 5.431], [-4.714, -0.904, 7.389], [-0.003, -9.076, 7.404], [1.575, -6.355, 7.381], [-1.565, -6.356, 7.386], [0.01, -3.629, 7.382], [-1.568, -0.901, 7.408], [-3.141, -3.632, 7.394], [-3.144, -9.073, 7.405], [-1.572, -8.164, 7.985], [0.017, 0.008, 7.978], [-1.56, -2.725, 7.938], [1.569, -8.163, 7.984], [-4.716, -2.714, 7.959], [-3.142, -5.458, 7.948], [-0.007, -10.888, 7.974], [0.007, -5.445, 7.96], [-3.151, -9.068, 10.573], [-3.153, -5.485, 9.837], [-1.554, -2.727, 9.836], [-6.267, 0.044, 9.869], [-4.707, -2.706, 9.854], [-0.013, -10.876, 9.874], [-1.592, -8.154, 9.89], [0.035, -5.457, 9.844], [1.592, -8.133, 9.869], [-3.13, -3.635, 10.549], [-1.546, -0.88, 10.56], [1.589, -6.352, 10.582], [-1.542, -6.308, 10.651], [0.046, -3.601, 10.7], [0.008, -9.049, 10.707], [-4.71, -0.877, 10.843], [-0.237, -1.7, 12.937], [-1.637, -4.159, 12.982], [0.89, -5.21, 12.985], [1.877, -8.97, 12.995], [-4.004, -2.843, 13.054], [-2.684, -0.471, 13.087], [-1.882, -10.011, 13.025], [-0.551, -7.625, 13.056], [-3.025, -6.523, 13.071], [-0.996, -5.864, 15.135], [0.07, -9.465, 15.117], [-2.024, -2.243, 15.147], [-3.598, -4.698, 15.136], [-2.58, -8.342, 15.139], [-4.655, -1.059, 15.066], [1.373, -7.072, 15.038], [2.41, -10.74, 15.027], [0.329, -3.466, 15.029], [-2.946, -6.472, 17.122], [-1.891, -10.117, 17.087], [-3.99, -2.834, 17.116], [-1.649, -4.09, 17.139], [-0.612, -7.71, 17.114], [-2.699, -0.443, 17.098], [0.851, -5.266, 17.114], [1.888, -8.902, 17.09], [-0.19, -1.66, 17.093], [-0.975, -5.868, 19.135], [0.081, -9.454, 19.081], [-2.042, -2.213, 19.111], [-3.593, -4.697, 19.141], [-2.592, -8.369, 19.064], [-4.673, -1.063, 19.105], [1.379, -7.079, 19.172], [2.414, -10.732, 19.129], [0.327, -3.468, 19.175]]}}], "run_times": ["structure search with the learned potential PET-MAD, 2 runs (127 to 199 atoms): 740 to 894 s each on 16 vCPUs (AMD EPYC, Intel Xeon).", "r²SCAN relaxation in our DFT code (199 atoms): 248 s on 16 vCPUs (AMD EPYC).", "r²SCAN single point in our DFT code (199 atoms): 1,195 s on 16 vCPUs (AMD EPYC)."]}